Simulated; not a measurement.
{"material": "A free film of tetragonal (P4₂/nmc) ZrO2 with (101) faces, 6 layers of cations thick, at its crystal's own lattice, bare, doped with 1 × (2 Dy for Zr and 1 O vacancy) in the cell", "series": ["A free film of tetragonal (P4₂/nmc) ZrO2 with (101) faces, 6 layers of cations thick, at its crystal's own lattice, bare, doped with 1 × (a dopant's neutral group) in the cell. What changes is the dopant.", "A free film of a compound in the phase tetragonal (P4₂/nmc) with (101) faces, 6 layers of cations thick, at its crystal's own lattice, bare, doped with 1 × (2 Dy for the host's cation and 1 O vacancy) in the cell. What changes is the compound.", "A free film of ZrO2, 6 layers of cations thick, with 4 in each, at its crystal's own lattice, doped with 1 × (2 Dy for Zr and 1 O vacancy) in the cell. What changes is the phase and its face."], "method": "Plane-wave PAW DFT in VASP 6.6.1, with static nuclei and a 600 eV cutoff, on a neutral periodic film of Zr22Dy2O47 with 14 Å of vacuum and a dipole correction. It was cut from the crystal's r²SCAN+rVV10 structure (indexed on a cell of 3.595, 3.595 and 5.204 Å at 90.0°, 90.0° and 90.0°), with a face of 7.189 × 7.275 Å at 60.4°. The 4f shell of Dy is held in the core. Energies are on a 1×2 k-mesh that is shifted off Γ. Levels are on a 2×2 one with Γ, which can miss a band's edge, and so are HSE06's energies, as differences from r²SCAN+rVV10's. One-shot HSE06 is HSE06's energy and levels on r²SCAN+rVV10's orbitals, without self-consistency. There is no vibrational energy, substrate or electrode. The cell has 24 cation sites, 4 in each layer, so the dopants aren't dilute. At each depth the learned potential PET-MAD, with an electrostatic term of ours, searched their sites and surroundings, from the undoped film's r²SCAN+rVV10 structure. The dopants stay in the named layers of cations, or for an anion beside them, and anything that only balances their charge may lie about a layer further. The middle is only 2 layers under a face's, so it isn't the bulk. It is both central layers, which dopants may share, so the sign of the vacuum's step there can depend on which the search took. r²SCAN+rVV10 relaxed the lowest few, with every atom free and steps from PET-MAD, and the other functionals' values are single points on the lowest that keeps the phase, or failing that the lowest. For the solution energy the undoped film takes up 2 cations of bixbyite Dy2O3 and gives off 2 cations of monoclinic ZrO2. By our own mark, a doped film keeps its phase if the bonds of the half of its cations that lie furthest from the dopants are, as vectors, within 0.16 Å of the undoped film's on average.", "known_errors": ["r²SCAN+rVV10's segregation energies, against 4 estimated from annealed surfaces (Y in ZrO2 and Al2O3, Ca in MgO and Mg in Al2O3): 143% off on average (our mark is 50%), and 3 are too large in size; 4 of 4 have the right sign. This missed our marks. Their trends across dopants, and the solution energies, are unchecked.", "The crystals' ionisation energies in HSE06, one-shot or self-consistent, against 9 from photoemission on oxides and GaN: 7% off on average (our mark is 10%), and 3 are too large in size; the changes between them are 71% off (mark 50%), and 24 of 27 go the right way. This missed our marks.", "A search with twice the effort, from another seed, found a lower form, by over 0.05 eV a cell, in 3 of 35 of the dopants' depths that keep their phase. The largest gain was 1.05 eV a cell, or 70% of their mean solution energy.", "In PBEsol, Quantum ESPRESSO's energies for each area differ from VASP's by 1.1% on average, in 82 of our bare films.", "On average over the 319 of our bare ZrO2 films that had both, one-shot HSE06 differs from self-consistent HSE06 by 0.2% in the energy for each area, +0.05 eV (+0.6%) in the ionisation energy and +0.12 eV (+2.4%) in the gap.", "A dopant's own empty level may be further off. One-shot gaps are wider than self-consistent ones by 10% in TiO2, 32% in CeO2, and within 5% of them in our other compounds that had both.", "A doped film often has several nearly tied forms, and which is lowest can change the vacuum's step by 1 eV, or as much as its whole size."], "doubts": ["Some of these results are doubtful; see the notes after them."], "thickness_at_the_crystal's_density_nm": 1.77, "segregation_energy_eV_per_Dy": {"about": "The film's energy with the dopants there, over that with them in its middle.", "in the top layer": {"r²SCAN+rVV10": -0.511, "r²SCAN": -0.505, "PBEsol": -0.432, "LDA": -0.422, "one-shot HSE06": -0.504, "methods_agree_on_the_sign": "yes"}, "in the second layer": {"r²SCAN+rVV10": -0.443, "r²SCAN": -0.444, "PBEsol": -0.406, "LDA": -0.405, "one-shot HSE06": -0.44, "methods_agree_on_the_sign": "yes"}}, "about_the_edges": "Against the vacuum beside each face. The film's own edges are its last filled and first empty levels, wherever in the film they lie.", "the_undoped_film's_own_edges_eV": {"r²SCAN+rVV10": {"top": {"ionisation_energy": 7.14, "electron_affinity": 2.93}, "bottom": {"ionisation_energy": 7.14, "electron_affinity": 2.93}, "gap": 4.21}, "one-shot HSE06": {"top": {"ionisation_energy": 7.88, "electron_affinity": 2.45}, "bottom": {"ionisation_energy": 7.88, "electron_affinity": 2.45}, "gap": 5.44}}, "about_the_sites": "Coordinations are Hoppe's effective ones, with their weighted bond lengths, and charges are Bader's. A vacancy's place is the undoped film's O site that is left over when the others are paired with the doped film's anions. Those often move so that two or more sites share the vacancy, and another of them, a few Å away, could then as well have been given.", "with_the_dopants": {"in the top layer": {"search": "PET-MAD relaxed 804 starts, of which 154 left the phase, and r²SCAN+rVV10 relaxed 4. Of PET-MAD's starts, 8 came from the forms that like dopants or hosts take. The others ended +0.00, +0.00 and +0.03 (out of the phase) eV from this one.", "r²SCAN+rVV10_change_in_the_bonds_far_from_them_A": 0.03, "that_change_in_each_layer_from_the_top_A": [0.48, 0.24, 0.07, 0.02, 0.02, 0.05], "solution_energy_eV_per_Dy": {"r²SCAN+rVV10": -0.638, "r²SCAN": -0.645, "PBEsol": -0.636, "LDA": -0.641, "one-shot HSE06": -0.702, "methods_agree_on_the_sign": "yes"}, "change_from_the_undoped_film_in_the_top's_vacuum_over_the_bottom's_eV": {"r²SCAN+rVV10": -0.45, "r²SCAN": -0.45, "PBEsol": -0.46, "LDA": -0.46}, "the_film's_own_edges_eV": {"r²SCAN+rVV10": {"top": {"ionisation_energy": 6.58, "electron_affinity": 2.43}, "bottom": {"ionisation_energy": 7.03, "electron_affinity": 2.89}, "gap": 4.14}, "one-shot HSE06": {"top": {"ionisation_energy": 7.34, "electron_affinity": 1.94}, "bottom": {"ionisation_energy": 7.8, "electron_affinity": 2.4}, "gap": 5.4}}, "r²SCAN+rVV10_sites": [{"what": "Dy", "depth_under_the_top_layer_A": -0.11, "coordination": 5.8, "bond_A": 2.265, "bader_charge_e": 2.12}, {"what": "Dy", "depth_under_the_top_layer_A": 0.09, "distances_to_those_before_A": [3.63], "coordination": 6.6, "bond_A": 2.329, "bader_charge_e": 2.14}, {"what": "O vacancy", "depth_under_the_top_layer_A": 0.73, "distances_to_those_before_A": [2.21, 4.03]}]}, "in the second layer": {"search": "PET-MAD relaxed 804 starts, of which 84 left the phase, and r²SCAN+rVV10 relaxed 3. Of PET-MAD's starts, 8 came from the forms that like dopants or hosts take. The others ended +0.00 and +0.15 eV from this one.", "r²SCAN+rVV10_change_in_the_bonds_far_from_them_A": 0.03, "that_change_in_each_layer_from_the_top_A": [0.53, 0.31, 0.1, 0.04, 0.02, 0.01], "solution_energy_eV_per_Dy": {"r²SCAN+rVV10": -0.57, "r²SCAN": -0.584, "PBEsol": -0.61, "LDA": -0.623, "one-shot HSE06": -0.637, "methods_agree_on_the_sign": "yes"}, "change_from_the_undoped_film_in_the_top's_vacuum_over_the_bottom's_eV": {"r²SCAN+rVV10": -1.02, "r²SCAN": -1.02, "PBEsol": -0.94, "LDA": -0.94}, "the_film's_own_edges_eV": {"r²SCAN+rVV10": {"top": {"ionisation_energy": 6.12, "electron_affinity": 1.97}, "bottom": {"ionisation_energy": 7.14, "electron_affinity": 3.0}, "gap": 4.14}, "one-shot HSE06": {"top": {"ionisation_energy": 6.86, "electron_affinity": 1.49}, "bottom": {"ionisation_energy": 7.88, "electron_affinity": 2.51}, "gap": 5.37}}, "r²SCAN+rVV10_sites": [{"what": "Dy", "depth_under_the_top_layer_A": 2.98, "coordination": 7.6, "bond_A": 2.316, "bader_charge_e": 2.13}, {"what": "Dy", "depth_under_the_top_layer_A": 2.93, "distances_to_those_before_A": [3.63], "coordination": 7.6, "bond_A": 2.328, "bader_charge_e": 2.13}, {"what": "O vacancy", "depth_under_the_top_layer_A": 0.73, "distances_to_those_before_A": [4.22, 4.05]}]}, "in the middle": {"search": "PET-MAD relaxed 716 starts, of which 646 left the phase, and r²SCAN+rVV10 relaxed 3. Of PET-MAD's starts, 11 came from the forms that like dopants or hosts take. The others ended -0.19 (out of the phase) and +0.00 eV from this one.", "r²SCAN+rVV10_change_in_the_bonds_far_from_them_A": 0.12, "that_change_in_each_layer_from_the_top_A": [0.05, 0.08, 0.27, 0.45, 0.21, 0.22], "solution_energy_eV_per_Dy": {"r²SCAN+rVV10": -0.127, "r²SCAN": -0.14, "PBEsol": -0.204, "LDA": -0.218, "one-shot HSE06": -0.198, "methods_agree_on_the_sign": "yes"}, "change_from_the_undoped_film_in_the_top's_vacuum_over_the_bottom's_eV": {"r²SCAN+rVV10": 0.04, "r²SCAN": 0.04, "PBEsol": 0.04, "LDA": 0.04}, "the_film's_own_edges_eV": {"r²SCAN+rVV10": {"top": {"ionisation_energy": 7.14, "electron_affinity": 2.9}, "bottom": {"ionisation_energy": 7.1, "electron_affinity": 2.85}, "gap": 4.25}, "one-shot HSE06": {"top": {"ionisation_energy": 7.88, "electron_affinity": 2.4}, "bottom": {"ionisation_energy": 7.84, "electron_affinity": 2.36}, "gap": 5.48}}, "r²SCAN+rVV10_sites": [{"what": "Dy", "depth_under_the_top_layer_A": 8.83, "coordination": 7.5, "bond_A": 2.321, "bader_charge_e": 2.13}, {"what": "Dy", "depth_under_the_top_layer_A": 5.95, "distances_to_those_before_A": [3.58], "coordination": 7.7, "bond_A": 2.329, "bader_charge_e": 2.13}, {"what": "O vacancy", "depth_under_the_top_layer_A": 8.25, "distances_to_those_before_A": [4.04, 4.27]}]}}, "r²SCAN+rVV10_structure_with_the_dopants_in_the_top_layer": {"cell_A": [[7.189, 0.0, 0.0], [3.595, 6.325, 0.0], [0.0, 0.0, 30.6]], "fractional_positions": {"O": "0.0908 0.2768 0.7708; 0.6473 0.7556 0.7632; 0.6503 0.2307 0.7629; 0.0541 0.7913 0.7592; 0.2724 0.9435 0.7171; 0.2786 0.4214 0.7122; 0.7982 0.4125 0.7098; 0.9032 0.6679 0.6764; 0.9491 0.0567 0.6693; 0.4368 0.6221 0.6670; 0.4792 0.0642 0.6670; 0.0984 0.2947 0.6297; 0.6042 0.2869 0.6222; 0.1187 0.7285 0.6141; 0.6352 0.7361 0.6131; 0.2590 0.9626 0.5776; 0.7674 0.9582 0.5714; 0.8034 0.3908 0.5665; 0.2995 0.3889 0.5662; 0.4362 0.6199 0.5276; 0.9370 0.6184 0.5262; 0.4620 0.0530 0.5169; 0.9744 0.0538 0.5168; 0.6036 0.2825 0.4787; 0.1051 0.2820 0.4781; 0.6380 0.7140 0.4690; 0.1392 0.7145 0.4690; 0.7733 0.9437 0.4304; 0.2740 0.9426 0.4300; 0.8062 0.3782 0.4205; 0.3073 0.3786 0.4204; 0.9443 0.6044 0.3816; 0.4442 0.6042 0.3815; 0.4739 0.0425 0.3728; 0.9739 0.0422 0.3727; 0.1102 0.2681 0.3326; 0.6103 0.2681 0.3325; 0.6426 0.7081 0.3243; 0.1437 0.7079 0.3242; 0.7827 0.9302 0.2868; 0.2825 0.9312 0.2865; 0.8100 0.3680 0.2784; 0.3101 0.3674 0.2784; 0.9492 0.5926 0.2358; 0.4487 0.5932 0.2358; 0.9794 0.0401 0.2292; 0.4817 0.0397 0.2292", "Dy": "0.4366 0.1021 0.7453; 0.4520 0.5968 0.7389", "Zr": "0.9500 0.5834 0.7415; 0.9551 0.1099 0.7410; 0.2793 0.9363 0.6476; 0.2864 0.4319 0.6455; 0.7721 0.4411 0.6432; 0.7794 0.9322 0.6381; 0.1174 0.7572 0.5465; 0.6147 0.2629 0.5462; 0.1209 0.2510 0.5460; 0.6193 0.7569 0.5453; 0.9564 0.5791 0.4500; 0.4556 0.5790 0.4494; 0.9552 0.0815 0.4493; 0.4533 0.0822 0.4491; 0.7932 0.9036 0.3540; 0.2931 0.9039 0.3537; 0.7893 0.4097 0.3521; 0.2894 0.4098 0.3520; 0.1269 0.2283 0.2599; 0.6282 0.2264 0.2599; 0.6248 0.7427 0.2560; 0.1250 0.7427 0.2560"}}, "notes_on_the_results": {"doubts": ["The film with the dopants in the middle is only metastable. Another, in which the bonds far from them change by 0.43 Å, lies 0.19 eV a cell lower in r²SCAN+rVV10. No barrier towards the lower film was calculated, so this one may only rest on a shoulder on the way there.", "The undoped film may have such a lower form too, whether or not its own record has found one, so this doesn't show that the dopants cause it."]}, "run_times": ["a crystal's r²SCAN+rVV10 relaxation in VASP, with steps from PET-MAD, 2 runs (12 atoms): 274 to 305 s each on 16 vCPUs (AMD EPYC).", "a search of the faces with the learned potential PET-MAD, 2 runs (72 atoms): 197 to 273 s each on 16 vCPUs (Intel Xeon).", "a film's r²SCAN+rVV10 relaxation in VASP, with steps from PET-MAD, 11 runs (71 to 72 atoms): 1,142 to 2,271 s each on 16 vCPUs (AMD EPYC, Intel Xeon).", "a search of the dopants' sites with the learned potential PET-MAD, 12 runs (71 atoms): 285 to 750 s each on 32 vCPUs (AMD EPYC, Intel Xeon).", "a search of the dopants' sites with the learned potential PET-MAD, 4 runs (71 atoms): 77 to 203 s each on 8 vCPUs (AMD EPYC, Intel Xeon).", "a film's single points in VASP, in r²SCAN+rVV10, r²SCAN, PBEsol and the LDA, with Bader's charges by critic2, 4 runs (71 to 72 atoms): 1,502 to 2,117 s each on 16 vCPUs (AMD EPYC, Intel Xeon).", "a film's one-shot HSE06 single point in VASP, after one in r²SCAN+rVV10, 4 runs (71 to 72 atoms): 1,185 to 1,505 s each on 32 vCPUs (AMD EPYC, Intel Xeon).", "a crystal's single points in VASP, in r²SCAN+rVV10, r²SCAN, PBEsol and the LDA, with Bader's charges by critic2 (12 atoms): 263 s on 8 vCPUs (AMD EPYC).", "a crystal's one-shot HSE06 single point in VASP, after one in r²SCAN+rVV10, 2 runs (12 atoms): 197 to 312 s each on 8 vCPUs (AMD EPYC).", "a crystal's r²SCAN+rVV10 relaxation in VASP, with steps from PET-MAD (40 atoms): 1,267 s on 32 vCPUs (AMD EPYC).", "a crystal's single points in VASP, in r²SCAN+rVV10, r²SCAN, PBEsol and the LDA, with Bader's charges by critic2 (40 atoms): 959 s on 32 vCPUs (AMD EPYC).", "a crystal's one-shot HSE06 single point in VASP, after one in r²SCAN+rVV10 (40 atoms): 562 s on 16 vCPUs (AMD EPYC).", "a crystal's single points in VASP, in r²SCAN+rVV10, r²SCAN, PBEsol and the LDA, with Bader's charges by critic2 (12 atoms): 179 s on 16 vCPUs (AMD EPYC)."]}